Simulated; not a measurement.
{"property": "adsorption energy", "adsorbate": "Cl", "adsorbate_name": "chlorine atom", "adsorbate_formula": "Cl", "surface": "Ru(0001), with a full layer of H in fcc hollows", "series": ["Adsorption of single atoms on Ru(0001), with a full layer of H in fcc hollows, changing the element", "Adsorption of Cl on Ru(0001), changing how the surface is ended"], "definition": "The energy of the slab with one adsorbate, less those of the relaxed clean slab and the free adsorbate, so that a negative one means binding. It has no zero-point, thermal or spin–orbit term.", "method": "Plane-wave PAW DFT, with a dipole correction and Gaussian smearing of 0.2 eV, extrapolated to none. r²SCAN+rVV10 relaxed the slabs at a cutoff of 570 eV with a shifted 2×2 mesh, and their energies are single points with a shifted 3×3 mesh. rev-vdW-DF2, vdW-DF2 and RPBE each relaxed the lowest structure and its references again, with no search of its own (so a looser form may be lower in it) and with the slab scaled to its own lattice, at 510 eV (570 for vdW-DF2). The free adsorbate is in a box, at Γ with 0.01 eV of smearing. The DFT code's cutoffs are the middle of a smooth edge, and its single points have its search for lower electronic states. The slab's runs have no spin, and that with the adsorbate was tested for a magnetic state.", "slab": "The slab was cut from the bulk crystal, with 4 atomic layers. The lowest 2 are held at the bulk's places. Its cell has 64 Ru and 16 H, and one adsorbate on one side, which is 0.99 per nm².", "search": "The learned potential PET-MAD with D3 and another learned potential proposed poses from 128 starts and 8 further moves. DFT took a few steps in 6 trials, and went on to relax 2. The search didn't look for reactions with the surface or for sites beneath it, which may lie lower. Starts were put in contact, so a barrier may lie between the gas and a structure here.", "known_errors": "This sort of face wasn't checked against measurements. On others r²SCAN+rVV10 mostly bound small adsorbates too strongly, with mean errors of 23% for atoms, radicals and CO on bare metals, 31% for other molecules there and 41% on bare conducting compounds. Against the RPA on its own structures, on Cu, Ru, Mo and TiN, r²SCAN+rVV10 bound molecules more strongly by 0.42 eV on average (44%, in 38 cases), and atoms and radicals by 0.45 eV (12%, in 17). rev-vdW-DF2 did so by 21% and 13%. In 70 random cases, two searches that were at least as thorough as this one differed by over 0.05 eV in five (by up to 1.2 eV, or about 50%), and in a sixth only one of them found a minimum with the molecule whole. So a lower structure is missed in a few per cent or more. In 25 cases, 1.3 to 2 times the area moved the energy by 0.02 eV on average (1%), and 0.19 at most. On ten metallic faces two more held layers moved CO's and O's energies by 0.06 eV on average (2%), and by 0.13 at most.", "adsorption_energy_eV": {"r²SCAN+rVV10": -2.47, "rev-vdW-DF2": -2.4, "vdW-DF2": -1.82, "RPBE": -1.87}, "the_same_from_half_of_Cl2_eV": {"r²SCAN+rVV10": -1.16, "rev-vdW-DF2": -0.99, "vdW-DF2": -0.68, "RPBE": -0.57}, "in_r²SCAN+rVV10": {"geometry": {"about": "A bond here is a distance within 0.4 Å of the sum of two covalent radii, or 0.3 Å with H.", "binding": "It is bonded to 3 Ru of the surface, in a hollow with an atom of the next layer beneath it. Within the slab 3 Ru–H bonds formed.", "bonds_to_the_surface": {"adsorbate Cl to surface Ru (which had 3 H among its neighbours)": {"ang": [2.51, 2.51, 2.52], "bond_index_ICOBI": [0.24, 0.24, 0.23]}}, "height_of_its_lowest_Cl_over_the_outermost_Ru_ang": 2.0, "largest_move_in_the_slab_but_for_H_ang": {"Ru": 0.07}, "shortest_distance_to_its_periodic_images_ang": 10.79}, "parts_of_the_energy_eV": {"straining_the_slab": 1.04, "joining_the_two_in_those_shapes": -3.51}, "rVV10's_term_within_the_whole_eV": -0.21, "bader_charges_e": {"net_on_the_adsorbate's_atoms": -0.45, "at_its_closest_bonds_before_and_after": {"surface Ru (which had 3 H among its neighbours)": [0.21, 0.28]}}, "work_function_clean_and_covered_eV": [5.08, 5.07], "d_band_centre_of_the_clean_site_from_the_fermi_level_eV": {"Ru": -1.82}, "moments_muB": {"free_adsorbate": 1.0, "clean_slab": 0.0, "slab_with_the_adsorbate": 0.0, "of_which_on_the_adsorbate_by_hirshfeld": 0.0}, "vibrations": {"about": "Harmonic and unscaled. The slab is fixed but for atoms bonded to the adsorbate (unless 6.5 or more times as heavy as their partner), so some modes are partly the slab's. The zero-point change is with all of it fixed. The adsorbed list has only modes with over 12% of their kinetic energy on the adsorbate. Modes against the surface are rough, and those under 100 cm⁻¹ aren't listed.", "adsorbed_per_cm": [244], "change_of_zero_point_energy_on_adsorption_eV": 0.03}, "other_relaxed_structures": [{"binding": "It is bonded to 2 Ru of the surface. Within the slab 2 Ru–H bonds opened.", "closest_bonds": ["adsorbate Cl to surface Ru (which had 3 H among its neighbours), 2.50 Å", "adsorbate Cl to surface Ru (which had 3 H among its neighbours), 2.51 Å"], "energy_from_the_same_zero_eV": -2.09}], "structure": {"about": "In Å, from the slab's nearest atom, with z along the outward normal.", "cell_ang": [[10.788, 0.0, 0.0], [-5.394, 9.343, 0.0], [0.0, 0.0, 24.0]], "adsorbate": ["Cl 0.01 1.58 1.95"], "nearest_atoms_of_the_slab": ["Ru 0.00 0.00 0.00", "Ru 1.37 2.37 0.00", "Ru -1.37 2.37 0.00", "H 2.75 1.57 0.97", "H 1.38 -0.80 0.97", "H -1.39 -0.80 0.97", "H 1.37 3.97 0.97", "H -2.75 1.57 0.97", "H -1.37 3.97 0.97", "H -0.01 1.58 -1.02", "Ru 2.73 0.01 -0.06", "Ru -2.73 0.00 -0.06", "Ru 0.00 4.73 -0.06"]}}, "as_the_other_functionals_relaxed_it": {"rev-vdW-DF2": {"lattice_longer_by_percent": 0.5, "bond_from_its_Cl_to_Ru_ang": 2.52}, "vdW-DF2": {"lattice_longer_by_percent": 3.6, "binding": "It is bonded to 3 Ru of the surface, in a hollow with an atom of the next layer beneath it.", "bond_from_its_Cl_to_Ru_ang": 2.65}, "RPBE": {"lattice_longer_by_percent": 1.4, "bond_from_its_Cl_to_Ru_ang": 2.56}}, "orbital_levels_from_the_vacuum_eV": {"about": "An empty level within 1.2 eV of the vacuum is left out.", "r²SCAN+rVV10": {"free_adsorbate": {"highest_filled": -8.41, "lowest_empty": -7.13}}}, "runs_below": "They are those on the slab with its adsorbate, and any that ran out of memory. The references' had like inputs, and are left out with their warnings. The first steps were stopped after six on purpose, which the DFT code can call a failure.", "run_times": ["relaxations with a learned potential, and not DFT (81 atoms): 6 s on one shared H100.", "search for poses with the learned potential PET-MAD-S 1.6.0 and D3 (81 atoms): 282 s on 16 vCPUs (AMD EPYC).", "r²SCAN+rVV10 first steps from several poses in the DFT code, 2 runs (81 atoms): 262 to 477 s each on 8 vCPUs (AMD EPYC).", "r²SCAN+rVV10 forces at displaced structures, for vibrations, in the DFT code (81 atoms): 1,450 s on 8 vCPUs (AMD EPYC).", "r²SCAN+rVV10 single point (81 atoms): 1,032 s on 16 vCPUs (AMD EPYC).", "r²SCAN+rVV10 single point (81 atoms): 332 s on 8 vCPUs (AMD EPYC).", "rev-vdW-DF2 relaxation (81 atoms): 114 s on 8 vCPUs (AMD EPYC).", "rev-vdW-DF2 single point (81 atoms): 85 s on 8 vCPUs (AMD EPYC).", "vdW-DF2 relaxation (81 atoms): 138 s on 8 vCPUs (AMD EPYC).", "vdW-DF2 single point (81 atoms): 92 s on 8 vCPUs (AMD EPYC).", "RPBE relaxation (81 atoms): 100 s on 8 vCPUs (AMD EPYC).", "RPBE single point (81 atoms): 89 s on 8 vCPUs (AMD EPYC)."]}